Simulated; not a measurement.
{"formula": "HfS2", "space_group": "P-3m1", "property": "effective masses", "method": {"name": "r²SCAN+rVV10 without spin–orbit coupling or phonons, as the bare bands' conductivity masses, averaged over each edge's carriers at 300 K", "program": "The DFT code and BoltzTraP2 26.3.1", "known_error": "In our tests against HSE06 with spin–orbit coupling, r²SCAN's mean masses were 8% off for the electrons of 12 semiconductors and 13% off for the holes of nine, which were mostly too light."}, "notes": ["A carrier's mass is the harmonic mean over directions.", "The distance to the next band is the least at one k-point, among the states within 0.1 eV of the edge.", "Coordinates of k are in the reciprocal axes of the conventional cell.", "The remaining notes are on the crystal's structure and ground state.", "The gap in r²SCAN+rVV10 is typically 20 to 30% too narrow, by our tests."], "caution": "The crystal's structure or ground state is in some doubt; see the notes after the results.", "structure": {"cell": {"a": 3.63, "c": 5.879}, "sites": [["Hf", "1a", 0, 0, 0], ["S", "2d", "1/3", "2/3", 0.2446]], "relaxed_in": "r²SCAN+rVV10", "starting_structure": "a calculated one from the Materials Project"}, "values": {"electron_mass_mₑ": 0.65, "electron_masses_by_direction_mₑ": {"in the ab plane": 0.48, "along c": 2.5}, "electron_density_of_states_mass_mₑ": 2.2, "effective_density_of_conduction_states_at_300_K_per_cm3": 8e+19, "conduction_bottom_at": "L", "distance_to_the_next_conduction_band_eV": 2.72, "hole_mass_mₑ": 0.79, "hole_masses_by_direction_mₑ": {"in the ab plane": 2.6, "along c": 0.33}, "hole_density_of_states_mass_mₑ": 2.9, "effective_density_of_valence_states_at_300_K_per_cm3": 1.2e+20, "valence_top_at": "near k = (0.07, 0.02, 0)", "distance_to_the_next_valence_band_eV": 0.09}, "ground_state": {"method": "r²SCAN+rVV10", "program": "dft", "energy_above_hull_meV_per_atom": 0, "magnetic_order": "none"}, "notes_on_the_results": {"notes": ["The remaining notes are on the crystal's structure and ground state.", "Only estimates put some other structures of this formula higher, so one may still be lower. They rest on stored DFT results in the DFT code's r²SCAN, shifted by a fit to the scale of the DFT code's r²SCAN+rVV10. Only the shift depends on structures that a learned potential relaxed."]}, "run_times": {"this_property": ["r²SCAN+rVV10 single point with band energies, 6 runs (3 atoms, 196 k-points): from 5 s (bands at 1 k-point) to 12 s (bands at 320 k-points) on 4 vCPUs, summing to 53 s.", "BoltzTraP2, band interpolation and Boltzmann transport (3 atoms, 4 bands, 606 irreducible k-points): 11 s on 4 vCPUs (AMD EPYC).", "Together these used 4.3 vCPU-minutes."]}}